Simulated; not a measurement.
{"material": "amorphous Mg₀.₉Sr₀.₁O₀.₇₃N₀.₁₈ on GaN", "family": "amorphous insulators on GaN and silicon carbide", "design": {"channel": "GaN", "host": "Mg", "guest": "Sr", "share": 0.1, "nitrogen": 0.2}, "what": "one periodic stack of amorphous Mg₀.₉Sr₀.₁O₀.₇₃N₀.₁₈ and GaN(0001), with two interfaces", "formula": "Ga120Mg63Sr7H18N134O58", "method": "Quenched from the melt with the learned potential PET-MAD, and partly relaxed in r²SCAN with the channel's inner planes held. The barriers use this stack's line-up, HSE06 edges for the channel, and dielectric-dependent PBE0 edges for the vibrating glass. The channel is two mirrored halves, whose backs are capped with hydrogen and face each other across a gap.", "check_against_measurements": {"summary": "Barriers for holes were compared with 18 photoemission values from three groups, mostly of simple oxides on GaN. A change of insulator within one group's values was 0.63 eV off, against 1.03 eV for predicting no change, but among the metal oxides alone it was hardly better than predicting no change. Barriers for electrons failed the same check (1.6 eV off, no better than no change), and oxynitrides, the interface's own dipole and the other properties are unchecked.", "properties": {"barrier for holes": {"bar": "missed, with an error in a change of 0.63 eV, where 0.5 was allowed and predicting no change gives 1.03", "least_change_taken_as_resolved": "0.65 eV"}}, "failed": {"barrier for electrons": "an error in a change of 1.63 eV, against a bar of 0.50 and 1.60 for predicting no change"}}, "known_limit": "Against 12 measured cases on GaN and SiC, ten of this method's conduction edges were within about 0.8 eV, as often high as low. MgO's was about 3 eV too low, and that of an oxide of Al and Ti 1.5 eV too high. So a change in the barrier for electrons between insulators was no better than predicting none.", "caveats": ["By our own rule, a cell is partly crystallised if its cations' strongest Bragg peak is over half a perfect crystal's. Glassy ones have 0.15 to 0.4 of it, and some lie between.", "The hybrid's gaps of these glasses can miss those of real films by about 2 eV either way. Silica's is 9.9 eV against a measured 8.9 (Afanas'ev and Stesmans, 2000), and MgO's barriers on GaN are 2.3 eV for holes and 0.1 for electrons, against a measured 1.2 and 2.8 (Supardan and colleagues, 2019)."], "why_null": "On GaN, this method put the conduction edge about 3 eV too low for MgO, and 1.5 eV too high for an oxide of Al and Ti, so it gives no barrier for electrons for insulators like those.", "against_photoemission": "This very pair wasn't compared. In the check's MgO on GaN, the insulator's conduction edge over the channel's valence edge is 2.91 eV below one group's measured value, and the barrier for holes is 1.12 eV above one group's measured value. Nitrogen moves the valence edge, and this design may miss by another amount.", "quench_ps": 13.8, "partly_crystallised": false, "strongest_bragg_peak_of_the_cations": 0.334, "barriers_ev": {"electrons": null, "holes": -0.225}, "r2scan_gap_at_one_k_point_ev": 1.228, "largest_force_left_ev_angstrom": 0.062, "structure_from_learned_potential": {"lattice_angstrom": [[9.567, 5.524, 0.0], [-9.567, 5.524, 0.0], [0.0, 0.0, 48.476]], "sites_fractional": [["Ga", 0.0035, 0.504, 0.5813], ["Ga", 0.173, 0.8349, 0.5802], ["Ga", 0.012, 0.0047, 0.582], ["Ga", 0.1717, 0.3371, 0.5798], ["Ga", 0.3429, 0.6703, 0.5779], ["Ga", 0.3382, 0.1695, 0.5773], ["Ga", 0.5068, 0.5058, 0.5783], ["Ga", 0.6747, 0.8341, 0.5763], ["Ga", 0.5071, 0.0014, 0.5792], ["Ga", 0.6706, 0.3382, 0.5807], ["Ga", 0.8429, 0.6693, 0.5758], ["Ga", 0.8384, 0.17, 0.5708], ["N", 0.1714, 0.6679, 0.5666], ["N", 0.3393, 0.0006, 0.566], ["N", 0.1712, 0.171, 0.5655], ["N", 0.3377, 0.5017, 0.5652], ["N", 0.5083, 0.8376, 0.5647], ["N", 0.5059, 0.3374, 0.5655], ["N", 0.6735, 0.6683, 0.5641], ["N", 0.8427, 0.0044, 0.5654], ["N", 0.6707, 0.1711, 0.5659], ["N", 0.8376, 0.4973, 0.5653], ["N", 0.0106, 0.84, 0.5653], ["N", 0.0053, 0.3388, 0.5661], ["Ga", 0.1669, 0.6672, 0.5259], ["Ga", 0.3332, 0.9992, 0.5255], ["Ga", 0.1666, 0.167, 0.5256], ["Ga", 0.334, 0.5, 0.5252], ["Ga", 0.5004, 0.8338, 0.5248], ["Ga", 0.501, 0.3342, 0.5253], ["Ga", 0.6668, 0.6658, 0.5244], ["Ga", 0.8351, 0.9987, 0.5244], ["Ga", 0.6647, 0.1673, 0.5247], ["Ga", 0.8338, 0.4987, 0.5254], ["Ga", 0.0024, 0.8352, 0.5254], ["Ga", 0.0035, 0.337, 0.5247], ["N", 0.0, 0.5, 0.512], ["N", 0.1667, 0.8333, 0.512], ["N", 0.0, 0.0, 0.512], ["N", 0.1667, 0.3333, 0.512], ["N", 0.3333, 0.6667, 0.512], ["N", 0.3333, 0.1667, 0.512], ["N", 0.5, 0.5, 0.512], ["N", 0.6667, 0.8333, 0.512], ["N", 0.5, 0.0, 0.512], ["N", 0.6667, 0.3333, 0.512], ["N", 0.8333, 0.6667, 0.512], ["N", 0.8333, 0.1667, 0.512], ["Ga", 0.0, 0.5, 0.4716], ["Ga", 0.1667, 0.8333, 0.4716], ["Ga", 0.0, 0.0, 0.4716], ["Ga", 0.1667, 0.3333, 0.4716], ["Ga", 0.3333, 0.6667, 0.4716], ["Ga", 0.3333, 0.1667, 0.4716], ["Ga", 0.5, 0.5, 0.4716], ["Ga", 0.6667, 0.8333, 0.4716], ["Ga", 0.5, 0.0, 0.4716], ["Ga", 0.6667, 0.3333, 0.4716], ["Ga", 0.8333, 0.6667, 0.4716], ["Ga", 0.8333, 0.1667, 0.4716], ["N", 0.1667, 0.6667, 0.4584], ["N", 0.3333, 1.0, 0.4584], ["N", 0.1667, 0.1667, 0.4584], ["N", 0.3333, 0.5, 0.4584], ["N", 0.5, 0.8333, 0.4584], ["N", 0.5, 0.3333, 0.4584], ["N", 0.6667, 0.6667, 0.4584], ["N", 0.8333, 1.0, 0.4584], ["N", 0.6667, 0.1667, 0.4584], ["N", 0.8333, 0.5, 0.4584], ["N", 0.0, 0.8333, 0.4584], ["N", 1.0, 0.3333, 0.4584], ["Ga", 0.1667, 0.6667, 0.4181], ["Ga", 0.3333, 1.0, 0.4181], ["Ga", 0.1667, 0.1667, 0.4181], ["Ga", 0.3333, 0.5, 0.4181], ["Ga", 0.5, 0.8333, 0.4181], ["Ga", 0.5, 0.3333, 0.4181], ["Ga", 0.6667, 0.6667, 0.4181], ["Ga", 0.8333, 1.0, 0.4181], ["Ga", 0.6667, 0.1667, 0.4181], ["Ga", 0.8333, 0.5, 0.4181], ["Ga", 0.0, 0.8333, 0.4181], ["Ga", 1.0, 0.3333, 0.4181], ["N", 0.0, 0.5, 0.4049], ["N", 0.1667, 0.8333, 0.4049], ["N", 0.0, 0.0, 0.4049], ["N", 0.1667, 0.3333, 0.4049], ["N", 0.3333, 0.6667, 0.4049], ["N", 0.3333, 0.1667, 0.4049], ["N", 0.5, 0.5, 0.4049], ["N", 0.6667, 0.8333, 0.4049], ["N", 0.5, 0.0, 0.4049], ["N", 0.6667, 0.3333, 0.4049], ["N", 0.8333, 0.6667, 0.4049], ["N", 0.8333, 0.1667, 0.4049], ["Ga", 0.0, 0.5, 0.3645], ["Ga", 0.1667, 0.8333, 0.3645], ["Ga", 0.0, 0.0, 0.3645], ["Ga", 0.1667, 0.3333, 0.3645], ["Ga", 0.3333, 0.6667, 0.3645], ["Ga", 0.3333, 0.1667, 0.3645], ["Ga", 0.5, 0.5, 0.3645], ["Ga", 0.6667, 0.8333, 0.3645], ["Ga", 0.5, 0.0, 0.3645], ["Ga", 0.6667, 0.3333, 0.3645], ["Ga", 0.8333, 0.6667, 0.3645], ["Ga", 0.8333, 0.1667, 0.3645], ["N", 0.1667, 0.6667, 0.3513], ["N", 0.3333, 1.0, 0.3513], ["N", 0.1667, 0.1667, 0.3513], ["N", 0.3333, 0.5, 0.3513], ["N", 0.5, 0.8333, 0.3513], ["N", 0.5, 0.3333, 0.3513], ["N", 0.6667, 0.6667, 0.3513], ["N", 0.8333, 1.0, 0.3513], ["N", 0.6667, 0.1667, 0.3513], ["N", 0.8333, 0.5, 0.3513], ["N", 0.0, 0.8333, 0.3513], ["N", 1.0, 0.3333, 0.3513], ["H", 0.3333, 1.0, 0.3302], ["H", 0.1667, 0.1667, 0.3302], ["H", 0.3333, 0.5, 0.3302], ["H", 0.5, 0.8333, 0.3302], ["H", 0.6667, 0.6667, 0.3302], ["H", 0.6667, 0.1667, 0.3302], ["H", 0.8333, 0.5, 0.3302], ["H", 0.0, 0.8333, 0.3302], ["H", 1.0, 0.3333, 0.3302], ["Ga", 0.9978, 0.4947, 0.0007], ["Ga", 0.1684, 0.831, 0.0002], ["Ga", 0.9969, 0.9943, 0.0012], ["Ga", 0.1575, 0.3234, 0.0009], ["Ga", 0.3335, 0.662, 0.0011], ["Ga", 0.3319, 0.1669, 0.9987], ["Ga", 0.4989, 0.4966, 0.0005], ["Ga", 0.6692, 0.8312, 0.9979], ["Ga", 0.4977, 0.9973, 0.9996], ["Ga", 0.6638, 0.333, 0.9986], ["Ga", 0.8335, 0.6631, 0.0003], ["Ga", 0.8252, 0.1609, 0.001], ["N", 0.1656, 0.6628, 0.0132], ["N", 0.3319, 0.9996, 0.0127], ["N", 0.1646, 0.1617, 0.0135], ["N", 0.3282, 0.4922, 0.0132], ["N", 0.4997, 0.8309, 0.0129], ["N", 0.4979, 0.33, 0.0131], ["N", 0.6664, 0.6633, 0.0133], ["N", 0.8319, 0.9978, 0.0139], ["N", 0.6612, 0.1654, 0.0132], ["N", 0.8317, 0.4959, 0.0132], ["N", 0.0006, 0.8289, 0.0134], ["N", 0.9943, 0.3276, 0.0138], ["Ga", 0.1666, 0.6663, 0.0536], ["Ga", 0.3337, 0.0005, 0.0531], ["Ga", 0.1669, 0.166, 0.0536], ["Ga", 0.333, 0.499, 0.0535], ["Ga", 0.501, 0.8337, 0.0532], ["Ga", 0.5, 0.3327, 0.0533], ["Ga", 0.6668, 0.6669, 0.0533], ["Ga", 0.8327, 0.9994, 0.0536], ["Ga", 0.6658, 0.1668, 0.0533], ["Ga", 0.8326, 0.4992, 0.0534], ["Ga", 0.0, 0.8326, 0.0536], ["Ga", 0.9991, 0.3324, 0.0539], ["N", 0.0, 0.5, 0.0668], ["N", 0.1667, 0.8333, 0.0668], ["N", 0.0, 0.0, 0.0668], ["N", 0.1667, 0.3333, 0.0668], ["N", 0.3333, 0.6667, 0.0668], ["N", 0.3333, 0.1667, 0.0668], ["N", 0.5, 0.5, 0.0668], ["N", 0.6667, 0.8333, 0.0668], ["N", 0.5, 0.0, 0.0668], ["N", 0.6667, 0.3333, 0.0668], ["N", 0.8333, 0.6667, 0.0668], ["N", 0.8333, 0.1667, 0.0668], ["Ga", 0.0, 0.5, 0.1072], ["Ga", 0.1667, 0.8333, 0.1072], ["Ga", 0.0, 0.0, 0.1072], ["Ga", 0.1667, 0.3333, 0.1072], ["Ga", 0.3333, 0.6667, 0.1072], ["Ga", 0.3333, 0.1667, 0.1072], ["Ga", 0.5, 0.5, 0.1072], ["Ga", 0.6667, 0.8333, 0.1072], ["Ga", 0.5, 0.0, 0.1072], ["Ga", 0.6667, 0.3333, 0.1072], ["Ga", 0.8333, 0.6667, 0.1072], ["Ga", 0.8333, 0.1667, 0.1072], ["N", 0.1667, 0.6667, 0.1204], ["N", 0.3333, 1.0, 0.1204], ["N", 0.1667, 0.1667, 0.1204], ["N", 0.3333, 0.5, 0.1204], ["N", 0.5, 0.8333, 0.1204], ["N", 0.5, 0.3333, 0.1204], ["N", 0.6667, 0.6667, 0.1204], ["N", 0.8333, 1.0, 0.1204], ["N", 0.6667, 0.1667, 0.1204], ["N", 0.8333, 0.5, 0.1204], ["N", 0.0, 0.8333, 0.1204], ["N", 1.0, 0.3333, 0.1204], ["Ga", 0.1667, 0.6667, 0.1607], ["Ga", 0.3333, 1.0, 0.1607], ["Ga", 0.1667, 0.1667, 0.1607], ["Ga", 0.3333, 0.5, 0.1607], ["Ga", 0.5, 0.8333, 0.1607], ["Ga", 0.5, 0.3333, 0.1607], ["Ga", 0.6667, 0.6667, 0.1607], ["Ga", 0.8333, 1.0, 0.1607], ["Ga", 0.6667, 0.1667, 0.1607], ["Ga", 0.8333, 0.5, 0.1607], ["Ga", 0.0, 0.8333, 0.1607], ["Ga", 1.0, 0.3333, 0.1607], ["N", 0.0, 0.5, 0.1739], ["N", 0.1667, 0.8333, 0.1739], ["N", 0.0, 0.0, 0.1739], ["N", 0.1667, 0.3333, 0.1739], ["N", 0.3333, 0.6667, 0.1739], ["N", 0.3333, 0.1667, 0.1739], ["N", 0.5, 0.5, 0.1739], ["N", 0.6667, 0.8333, 0.1739], ["N", 0.5, 0.0, 0.1739], ["N", 0.6667, 0.3333, 0.1739], ["N", 0.8333, 0.6667, 0.1739], ["N", 0.8333, 0.1667, 0.1739], ["Ga", 0.0, 0.5, 0.2143], ["Ga", 0.1667, 0.8333, 0.2143], ["Ga", 0.0, 0.0, 0.2143], ["Ga", 0.1667, 0.3333, 0.2143], ["Ga", 0.3333, 0.6667, 0.2143], ["Ga", 0.3333, 0.1667, 0.2143], ["Ga", 0.5, 0.5, 0.2143], ["Ga", 0.6667, 0.8333, 0.2143], ["Ga", 0.5, 0.0, 0.2143], ["Ga", 0.6667, 0.3333, 0.2143], ["Ga", 0.8333, 0.6667, 0.2143], ["Ga", 0.8333, 0.1667, 0.2143], ["N", 0.1667, 0.6667, 0.2275], ["N", 0.3333, 1.0, 0.2275], ["N", 0.1667, 0.1667, 0.2275], ["N", 0.3333, 0.5, 0.2275], ["N", 0.5, 0.8333, 0.2275], ["N", 0.5, 0.3333, 0.2275], ["N", 0.6667, 0.6667, 0.2275], ["N", 0.8333, 1.0, 0.2275], ["N", 0.6667, 0.1667, 0.2275], ["N", 0.8333, 0.5, 0.2275], ["N", 0.0, 0.8333, 0.2275], ["N", 1.0, 0.3333, 0.2275], ["H", 0.3333, 1.0, 0.2486], ["H", 0.1667, 0.1667, 0.2486], ["H", 0.3333, 0.5, 0.2486], ["H", 0.5, 0.8333, 0.2486], ["H", 0.6667, 0.6667, 0.2486], ["H", 0.6667, 0.1667, 0.2486], ["H", 0.8333, 0.5, 0.2486], ["H", 0.0, 0.8333, 0.2486], ["H", 1.0, 0.3333, 0.2486], ["Mg", 0.7709, 0.6969, 0.8335], ["Mg", 0.372, 0.424, 0.6988], ["N", 0.824, 0.9867, 0.8116], ["Mg", 0.6699, 0.6597, 0.9483], ["Mg", 0.3566, 0.0154, 0.6319], ["O", 0.4961, 0.6134, 0.7082], ["N", 0.8159, 0.839, 0.8678], ["Mg", 0.4771, 0.2585, 0.7477], ["O", 0.0451, 0.3196, 0.795], ["O", 0.8362, 0.1191, 0.7198], ["O", 0.4935, 0.499, 0.9624], ["O", 0.9522, 0.6437, 0.911], ["Mg", 0.0107, 0.8274, 0.9451], ["N", 0.8867, 0.445, 0.7544], ["O", 0.1718, 0.3443, 0.6175], ["Mg", 0.8465, 0.1793, 0.8], ["Mg", 0.467, 0.7074, 0.7405], ["Mg", 0.7578, 0.0065, 0.6871], ["Mg", 0.7343, 0.3713, 0.8466], ["O", 0.4979, 0.804, 0.9095], ["N", 0.347, 0.3378, 0.6617], ["Mg", 0.6698, 0.6327, 0.7777], ["Mg", 0.6662, 0.1937, 0.6486], ["O", 0.8677, 0.7138, 0.7906], ["Sr", 0.5209, 0.0832, 0.8133], ["Sr", 0.3229, 0.1042, 0.8741], ["Mg", 0.7383, 0.3849, 0.7819], ["O", 0.6629, 0.3388, 0.619], ["Mg", 0.8459, 0.4973, 0.9434], ["Mg", 0.9454, 0.9285, 0.7894], ["Mg", 0.8343, 0.509, 0.638], ["Mg", 0.9585, 0.9935, 0.8411], ["N", 0.1436, 0.9692, 0.9135], ["Mg", 0.8423, 0.9932, 0.6318], ["O", 0.5163, 0.0013, 0.6172], ["Mg", 0.1229, 0.2953, 0.8879], ["O", 0.6503, 0.6017, 0.9094], ["Mg", 0.2989, 0.7179, 0.7898], ["O", 0.0032, 0.4898, 0.9621], ["O", 0.1948, 0.6192, 0.8239], ["O", 0.1602, 0.7746, 0.7753], ["Mg", 0.6158, 0.7394, 0.8899], ["Mg", 0.357, 0.9578, 0.6932], ["Mg", 0.1679, 0.6541, 0.9481], ["Mg", 0.0611, 0.4632, 0.7691], ["Mg", 0.5002, 0.9658, 0.8917], ["Mg", 0.6491, 0.9023, 0.7871], ["O", 0.966, 0.1381, 0.9152], ["O", 0.4923, 0.9957, 0.9611], ["Mg", 0.5346, 0.8437, 0.6313], ["Sr", 0.799, 0.4776, 0.7057], ["Mg", 0.5138, 0.029, 0.745], ["O", 0.3444, 0.1699, 0.6152], ["Mg", 0.4317, 0.6015, 0.8254], ["Mg", 0.1921, 0.1886, 0.6334], ["N", 0.9995, 0.3577, 0.8678], ["Mg", 0.1932, 0.6617, 0.6329], ["N", 0.0189, 0.0092, 0.6205], ["N", 0.1222, 0.9991, 0.8147], ["N", 0.4822, 0.8259, 0.8131], ["O", 0.4687, 0.1092, 0.6654], ["O", 0.8369, 0.3284, 0.9174], ["Sr", 0.4998, 0.353, 0.9266], ["O", 0.3262, 0.2646, 0.7245], ["Mg", 0.9776, 0.8139, 0.6949], ["Mg", 0.9909, 0.493, 0.895], ["Mg", 0.6827, 0.7224, 0.6885], ["O", 0.309, 0.8813, 0.8689], ["N", 0.2657, 0.5818, 0.7569], ["O", 0.8412, 0.6609, 0.9618], ["O", 0.5986, 0.6024, 0.8152], ["N", 0.8129, 0.6671, 0.6663], ["Mg", 0.963, 0.6634, 0.7602], ["O", 0.5261, 0.2778, 0.842], ["Mg", 0.3381, 0.6109, 0.8981], ["O", 0.8466, 0.8914, 0.7014], ["O", 0.183, 0.6354, 0.9082], ["Mg", 0.6998, 0.6725, 0.6312], ["Mg", 0.3497, 0.1813, 0.6819], ["O", 0.0371, 0.0018, 0.7537], ["Mg", 0.9718, 0.3083, 0.9448], ["O", 0.6885, 0.8333, 0.6142], ["O", 0.0089, 0.5134, 0.6195], ["O", 0.3627, 0.679, 0.6157], ["Mg", 0.9936, 0.9947, 0.8939], ["Mg", 0.1538, 0.795, 0.8985], ["Mg", 0.2045, 0.7242, 0.7351], ["Sr", 0.0101, 0.3487, 0.657], ["O", 0.0165, 0.7029, 0.7216], ["O", 0.6073, 0.2238, 0.7278], ["O", 0.29, 0.4176, 0.9108], ["O", 0.6647, 0.7891, 0.7575], ["O", 0.324, 0.389, 0.8172], ["Mg", 0.8406, 0.0085, 0.9482], ["Mg", 0.8183, 0.6599, 0.8876], ["O", 0.1411, 0.3094, 0.9623], ["Mg", 0.7829, 0.231, 0.7405], ["O", 0.331, 0.6523, 0.9622], ["O", 0.8547, 0.6674, 0.6128], ["Sr", 0.2561, 0.3572, 0.769], ["O", 0.2526, 0.5853, 0.6647], ["Mg", 0.1942, 0.2004, 0.827], ["O", 0.5177, 0.5188, 0.6167], ["Mg", 0.5017, 0.8266, 0.9488], ["Mg", 0.5061, 0.3989, 0.8158], ["O", 0.3232, 0.1698, 0.9603], ["O", 0.1137, 0.1439, 0.8642], ["O", 0.6657, 0.0518, 0.8681], ["Sr", 0.0628, 0.7418, 0.8248], ["O", 0.8152, 0.3719, 0.666], ["O", 0.7972, 0.1123, 0.6517], ["Mg", 0.3518, 0.7613, 0.847], ["O", 0.668, 0.3441, 0.9602], ["Mg", 0.4141, 0.7168, 0.6877], ["O", 0.176, 0.8261, 0.9614], ["O", 0.396, 0.083, 0.7687], ["O", 0.445, 0.6631, 0.8633], ["Mg", 0.677, 0.918, 0.843], ["O", 0.8328, 0.5759, 0.8517], ["O", 0.7632, 0.2938, 0.8136], ["O", 0.5953, 0.8242, 0.6682], ["Mg", 0.8357, 0.1955, 0.8874], ["Mg", 0.1509, 0.0736, 0.7212], ["Mg", 0.3309, 0.0124, 0.9427], ["Mg", 0.3147, 0.4728, 0.9501], ["N", 0.1842, 0.9829, 0.688], ["O", 0.1843, 0.8338, 0.6202], ["Mg", 0.0798, 0.4208, 0.8307], ["Mg", 0.1464, 0.1419, 0.9439], ["Mg", 0.4925, 0.343, 0.6331], ["Mg", 0.8436, 0.9621, 0.7372], ["Mg", 0.654, 0.1761, 0.9428], ["O", 0.6792, 0.0846, 0.7714], ["O", 0.5746, 0.4145, 0.7753], ["O", 0.4875, 0.1154, 0.9129], ["N", 0.6755, 0.8331, 0.9597], ["Mg", 0.3397, 0.4993, 0.6371], ["N", 0.4068, 0.8471, 0.7193], ["Mg", 0.0035, 0.8274, 0.6344], ["O", 0.8107, 0.1569, 0.9628], ["O", 0.9937, 0.9847, 0.963], ["Mg", 0.2021, 0.974, 0.7779]]}, "structure_after_r2scan": {"lattice_angstrom": [[9.567, 5.524, 0.0], [-9.567, 5.524, 0.0], [0.0, 0.0, 48.476]], "sites_fractional": [["Ga", 0.9987, 0.5032, 0.5813], ["Ga", 0.171, 0.8357, 0.5798], ["Ga", 0.0096, 0.0065, 0.5811], ["Ga", 0.1693, 0.3398, 0.5786], ["Ga", 0.3404, 0.6709, 0.578], ["Ga", 0.3365, 0.1718, 0.5769], ["Ga", 0.5036, 0.5056, 0.5785], ["Ga", 0.671, 0.8332, 0.577], ["Ga", 0.5063, 0.0035, 0.579], ["Ga", 0.6662, 0.339, 0.581], ["Ga", 0.8434, 0.6731, 0.5788], ["Ga", 0.8361, 0.1709, 0.571], ["N", 0.1687, 0.6677, 0.5666], ["N", 0.338, 0.002, 0.566], ["N", 0.1699, 0.1732, 0.565], ["N", 0.3371, 0.5041, 0.5649], ["N", 0.5063, 0.8386, 0.5649], ["N", 0.5039, 0.3389, 0.5652], ["N", 0.6733, 0.669, 0.565], ["N", 0.8382, 0.0037, 0.5654], ["N", 0.669, 0.1732, 0.5659], ["N", 0.8343, 0.5008, 0.5662], ["N", 0.0085, 0.8401, 0.5655], ["N", 0.0019, 0.3399, 0.5655], ["Ga", 0.1665, 0.667, 0.526], ["Ga", 0.333, 0.9995, 0.5256], ["Ga", 0.1666, 0.1672, 0.5253], ["Ga", 0.3343, 0.5005, 0.5251], ["Ga", 0.5004, 0.8339, 0.525], ["Ga", 0.5009, 0.3346, 0.5253], ["Ga", 0.6676, 0.666, 0.5251], ["Ga", 0.8345, 0.9986, 0.5246], ["Ga", 0.6646, 0.1678, 0.5248], ["Ga", 0.8333, 0.4999, 0.526], ["Ga", 0.0014, 0.8343, 0.5256], ["Ga", 0.0027, 0.3369, 0.5246], ["N", 0.0, 0.5, 0.512], ["N", 0.1667, 0.8333, 0.512], ["N", 0.0, 0.0, 0.512], ["N", 0.1667, 0.3333, 0.512], ["N", 0.3333, 0.6667, 0.512], ["N", 0.3333, 0.1667, 0.512], ["N", 0.5, 0.5, 0.512], ["N", 0.6667, 0.8333, 0.512], ["N", 0.5, 0.0, 0.512], ["N", 0.6667, 0.3333, 0.512], ["N", 0.8333, 0.6667, 0.512], ["N", 0.8333, 0.1667, 0.512], ["Ga", 0.0, 0.5, 0.4716], ["Ga", 0.1667, 0.8333, 0.4716], ["Ga", 0.0, 0.0, 0.4716], ["Ga", 0.1667, 0.3333, 0.4716], ["Ga", 0.3333, 0.6667, 0.4716], ["Ga", 0.3333, 0.1667, 0.4716], ["Ga", 0.5, 0.5, 0.4716], ["Ga", 0.6667, 0.8333, 0.4716], ["Ga", 0.5, 0.0, 0.4716], ["Ga", 0.6667, 0.3333, 0.4716], ["Ga", 0.8333, 0.6667, 0.4716], ["Ga", 0.8333, 0.1667, 0.4716], ["N", 0.1667, 0.6667, 0.4584], ["N", 0.3333, 1.0, 0.4584], ["N", 0.1667, 0.1667, 0.4584], ["N", 0.3333, 0.5, 0.4584], ["N", 0.5, 0.8333, 0.4584], ["N", 0.5, 0.3333, 0.4584], ["N", 0.6667, 0.6667, 0.4584], ["N", 0.8333, 1.0, 0.4584], ["N", 0.6667, 0.1667, 0.4584], ["N", 0.8333, 0.5, 0.4584], ["N", 0.0, 0.8333, 0.4584], ["N", 1.0, 0.3333, 0.4584], ["Ga", 0.1667, 0.6667, 0.4181], ["Ga", 0.3333, 1.0, 0.4181], ["Ga", 0.1667, 0.1667, 0.4181], ["Ga", 0.3333, 0.5, 0.4181], ["Ga", 0.5, 0.8333, 0.4181], ["Ga", 0.5, 0.3333, 0.4181], ["Ga", 0.6667, 0.6667, 0.4181], ["Ga", 0.8333, 1.0, 0.4181], ["Ga", 0.6667, 0.1667, 0.4181], ["Ga", 0.8333, 0.5, 0.4181], ["Ga", 0.0, 0.8333, 0.4181], ["Ga", 1.0, 0.3333, 0.4181], ["N", 0.0, 0.5, 0.4049], ["N", 0.1667, 0.8333, 0.4049], ["N", 0.0, 0.0, 0.4049], ["N", 0.1667, 0.3333, 0.4049], ["N", 0.3333, 0.6667, 0.4049], ["N", 0.3333, 0.1667, 0.4049], ["N", 0.5, 0.5, 0.4049], ["N", 0.6667, 0.8333, 0.4049], ["N", 0.5, 0.0, 0.4049], ["N", 0.6667, 0.3333, 0.4049], ["N", 0.8333, 0.6667, 0.4049], ["N", 0.8333, 0.1667, 0.4049], ["Ga", 0.0, 0.5, 0.3645], ["Ga", 0.1667, 0.8333, 0.3645], ["Ga", 0.0, 0.0, 0.3645], ["Ga", 0.1667, 0.3333, 0.3645], ["Ga", 0.3333, 0.6667, 0.3645], ["Ga", 0.3333, 0.1667, 0.3645], ["Ga", 0.5, 0.5, 0.3645], ["Ga", 0.6667, 0.8333, 0.3645], ["Ga", 0.5, 0.0, 0.3645], ["Ga", 0.6667, 0.3333, 0.3645], ["Ga", 0.8333, 0.6667, 0.3645], ["Ga", 0.8333, 0.1667, 0.3645], ["N", 0.1667, 0.6667, 0.3513], ["N", 0.3333, 1.0, 0.3513], ["N", 0.1667, 0.1667, 0.3513], ["N", 0.3333, 0.5, 0.3513], ["N", 0.5, 0.8333, 0.3513], ["N", 0.5, 0.3333, 0.3513], ["N", 0.6667, 0.6667, 0.3513], ["N", 0.8333, 1.0, 0.3513], ["N", 0.6667, 0.1667, 0.3513], ["N", 0.8333, 0.5, 0.3513], ["N", 0.0, 0.8333, 0.3513], ["N", 1.0, 0.3333, 0.3513], ["H", 0.3333, 1.0, 0.3302], ["H", 0.1667, 0.1667, 0.3302], ["H", 0.3333, 0.5, 0.3302], ["H", 0.5, 0.8333, 0.3302], ["H", 0.6667, 0.6667, 0.3302], ["H", 0.6667, 0.1667, 0.3302], ["H", 0.8333, 0.5, 0.3302], ["H", 0.0, 0.8333, 0.3302], ["H", 1.0, 0.3333, 0.3302], ["Ga", 0.9949, 0.4933, 0.0003], ["Ga", 0.1665, 0.8295, 0.0008], ["Ga", 0.9956, 0.9954, 0.0025], ["Ga", 0.1563, 0.3241, 0.0009], ["Ga", 0.3313, 0.6612, 0.0015], ["Ga", 0.3287, 0.1662, 0.9988], ["Ga", 0.4962, 0.496, 0.0006], ["Ga", 0.6676, 0.8309, 0.998], ["Ga", 0.4959, 0.9973, 0.9998], ["Ga", 0.6619, 0.3325, 0.9985], ["Ga", 0.8313, 0.6618, 0.9998], ["Ga", 0.8237, 0.1612, 0.0012], ["N", 0.1632, 0.661, 0.0133], ["N", 0.3301, 0.9994, 0.0128], ["N", 0.1637, 0.163, 0.0139], ["N", 0.3268, 0.4923, 0.0134], ["N", 0.4979, 0.8306, 0.0129], ["N", 0.496, 0.3295, 0.0129], ["N", 0.6651, 0.6626, 0.0131], ["N", 0.8296, 0.9979, 0.0142], ["N", 0.6596, 0.1656, 0.0132], ["N", 0.8299, 0.4955, 0.013], ["N", 0.9982, 0.8277, 0.0135], ["N", 0.993, 0.3279, 0.0138], ["Ga", 0.1661, 0.6659, 0.0536], ["Ga", 0.3334, 0.0006, 0.0532], ["Ga", 0.1671, 0.1666, 0.0538], ["Ga", 0.3327, 0.4989, 0.0536], ["Ga", 0.5007, 0.8336, 0.0531], ["Ga", 0.4997, 0.3326, 0.0531], ["Ga", 0.6668, 0.6668, 0.0532], ["Ga", 0.8322, 0.9995, 0.0538], ["Ga", 0.6655, 0.1669, 0.0533], ["Ga", 0.8325, 0.4993, 0.0532], ["Ga", 0.9996, 0.8321, 0.0537], ["Ga", 0.9991, 0.3327, 0.0537], ["N", 0.0, 0.5, 0.0668], ["N", 0.1667, 0.8333, 0.0668], ["N", 0.0, 0.0, 0.0668], ["N", 0.1667, 0.3333, 0.0668], ["N", 0.3333, 0.6667, 0.0668], ["N", 0.3333, 0.1667, 0.0668], ["N", 0.5, 0.5, 0.0668], ["N", 0.6667, 0.8333, 0.0668], ["N", 0.5, 0.0, 0.0668], ["N", 0.6667, 0.3333, 0.0668], ["N", 0.8333, 0.6667, 0.0668], ["N", 0.8333, 0.1667, 0.0668], ["Ga", 0.0, 0.5, 0.1072], ["Ga", 0.1667, 0.8333, 0.1072], ["Ga", 0.0, 0.0, 0.1072], ["Ga", 0.1667, 0.3333, 0.1072], ["Ga", 0.3333, 0.6667, 0.1072], ["Ga", 0.3333, 0.1667, 0.1072], ["Ga", 0.5, 0.5, 0.1072], ["Ga", 0.6667, 0.8333, 0.1072], ["Ga", 0.5, 0.0, 0.1072], ["Ga", 0.6667, 0.3333, 0.1072], ["Ga", 0.8333, 0.6667, 0.1072], ["Ga", 0.8333, 0.1667, 0.1072], ["N", 0.1667, 0.6667, 0.1204], ["N", 0.3333, 1.0, 0.1204], ["N", 0.1667, 0.1667, 0.1204], ["N", 0.3333, 0.5, 0.1204], ["N", 0.5, 0.8333, 0.1204], ["N", 0.5, 0.3333, 0.1204], ["N", 0.6667, 0.6667, 0.1204], ["N", 0.8333, 1.0, 0.1204], ["N", 0.6667, 0.1667, 0.1204], ["N", 0.8333, 0.5, 0.1204], ["N", 0.0, 0.8333, 0.1204], ["N", 1.0, 0.3333, 0.1204], ["Ga", 0.1667, 0.6667, 0.1607], ["Ga", 0.3333, 1.0, 0.1607], ["Ga", 0.1667, 0.1667, 0.1607], ["Ga", 0.3333, 0.5, 0.1607], ["Ga", 0.5, 0.8333, 0.1607], ["Ga", 0.5, 0.3333, 0.1607], ["Ga", 0.6667, 0.6667, 0.1607], ["Ga", 0.8333, 1.0, 0.1607], ["Ga", 0.6667, 0.1667, 0.1607], ["Ga", 0.8333, 0.5, 0.1607], ["Ga", 0.0, 0.8333, 0.1607], ["Ga", 1.0, 0.3333, 0.1607], ["N", 0.0, 0.5, 0.1739], ["N", 0.1667, 0.8333, 0.1739], ["N", 0.0, 0.0, 0.1739], ["N", 0.1667, 0.3333, 0.1739], ["N", 0.3333, 0.6667, 0.1739], ["N", 0.3333, 0.1667, 0.1739], ["N", 0.5, 0.5, 0.1739], ["N", 0.6667, 0.8333, 0.1739], ["N", 0.5, 0.0, 0.1739], ["N", 0.6667, 0.3333, 0.1739], ["N", 0.8333, 0.6667, 0.1739], ["N", 0.8333, 0.1667, 0.1739], ["Ga", 0.0, 0.5, 0.2143], ["Ga", 0.1667, 0.8333, 0.2143], ["Ga", 0.0, 0.0, 0.2143], ["Ga", 0.1667, 0.3333, 0.2143], ["Ga", 0.3333, 0.6667, 0.2143], ["Ga", 0.3333, 0.1667, 0.2143], ["Ga", 0.5, 0.5, 0.2143], ["Ga", 0.6667, 0.8333, 0.2143], ["Ga", 0.5, 0.0, 0.2143], ["Ga", 0.6667, 0.3333, 0.2143], ["Ga", 0.8333, 0.6667, 0.2143], ["Ga", 0.8333, 0.1667, 0.2143], ["N", 0.1667, 0.6667, 0.2275], ["N", 0.3333, 1.0, 0.2275], ["N", 0.1667, 0.1667, 0.2275], ["N", 0.3333, 0.5, 0.2275], ["N", 0.5, 0.8333, 0.2275], ["N", 0.5, 0.3333, 0.2275], ["N", 0.6667, 0.6667, 0.2275], ["N", 0.8333, 1.0, 0.2275], ["N", 0.6667, 0.1667, 0.2275], ["N", 0.8333, 0.5, 0.2275], ["N", 0.0, 0.8333, 0.2275], ["N", 1.0, 0.3333, 0.2275], ["H", 0.3333, 1.0, 0.2486], ["H", 0.1667, 0.1667, 0.2486], ["H", 0.3333, 0.5, 0.2486], ["H", 0.5, 0.8333, 0.2486], ["H", 0.6667, 0.6667, 0.2486], ["H", 0.6667, 0.1667, 0.2486], ["H", 0.8333, 0.5, 0.2486], ["H", 0.0, 0.8333, 0.2486], ["H", 1.0, 0.3333, 0.2486], ["Mg", 0.7178, 0.6917, 0.8323], ["Mg", 0.3283, 0.4056, 0.698], ["N", 0.771, 0.9657, 0.8114], ["Mg", 0.6639, 0.6569, 0.9478], ["Mg", 0.3547, 0.0193, 0.63], ["O", 0.4497, 0.5954, 0.708], ["N", 0.8043, 0.8296, 0.8678], ["Mg", 0.4129, 0.235, 0.7441], ["O", 0.9766, 0.2978, 0.7942], ["O", 0.7985, 0.1024, 0.7192], ["O", 0.4878, 0.4974, 0.9626], ["O", 0.9273, 0.618, 0.9051], ["Mg", 0.0068, 0.8326, 0.9477], ["N", 0.8355, 0.4274, 0.7539], ["O", 0.1645, 0.3518, 0.6159], ["Mg", 0.7819, 0.1614, 0.8014], ["Mg", 0.4091, 0.6787, 0.7405], ["Mg", 0.7329, 0.996, 0.6855], ["Mg", 0.6432, 0.3532, 0.841], ["O", 0.4836, 0.7962, 0.9102], ["N", 0.3241, 0.3304, 0.6607], ["Mg", 0.6225, 0.6188, 0.775], ["Mg", 0.6499, 0.1859, 0.6478], ["O", 0.8194, 0.7035, 0.7876], ["Sr", 0.439, 0.0553, 0.8084], ["Sr", 0.3023, 0.0918, 0.8788], ["Mg", 0.665, 0.3456, 0.7761], ["O", 0.6516, 0.3382, 0.6191], ["Mg", 0.8404, 0.492, 0.9414], ["Mg", 0.8983, 0.9167, 0.7888], ["Mg", 0.8182, 0.5063, 0.6393], ["Mg", 0.9271, 0.9944, 0.8402], ["N", 0.1267, 0.9537, 0.915], ["Mg", 0.8378, 0.9978, 0.6299], ["O", 0.5177, 0.0087, 0.6172], ["Mg", 0.1096, 0.2798, 0.888], ["O", 0.6328, 0.5966, 0.9092], ["Mg", 0.2468, 0.6975, 0.7889], ["O", 0.9962, 0.4862, 0.9616], ["O", 0.1555, 0.6007, 0.8244], ["O", 0.1051, 0.7479, 0.7745], ["Mg", 0.6112, 0.7472, 0.8903], ["Mg", 0.2939, 0.9237, 0.6899], ["Mg", 0.1638, 0.6498, 0.9483], ["Mg", 0.0074, 0.4505, 0.7705], ["Mg", 0.4788, 0.9535, 0.8923], ["Mg", 0.5986, 0.8871, 0.7853], ["O", 0.9691, 0.1312, 0.9173], ["O", 0.488, 0.9938, 0.9614], ["Mg", 0.5265, 0.8459, 0.632], ["Sr", 0.7462, 0.4468, 0.7051], ["Mg", 0.4623, 0.0112, 0.7421], ["O", 0.3405, 0.1746, 0.6147], ["Mg", 0.3845, 0.5967, 0.8231], ["Mg", 0.1862, 0.1977, 0.6308], ["N", 0.9927, 0.3416, 0.8669], ["Mg", 0.182, 0.6584, 0.6317], ["N", 0.016, 0.0191, 0.6193], ["N", 0.0805, 0.9854, 0.812], ["N", 0.4307, 0.8171, 0.811], ["O", 0.4335, 0.0915, 0.6664], ["O", 0.8266, 0.3163, 0.9169], ["Sr", 0.4923, 0.349, 0.9277], ["O", 0.2594, 0.2259, 0.7197], ["Mg", 0.9221, 0.7724, 0.6916], ["Mg", 0.9814, 0.4778, 0.8929], ["Mg", 0.6387, 0.7035, 0.6897], ["O", 0.2882, 0.8742, 0.8709], ["N", 0.2112, 0.5551, 0.7572], ["O", 0.8377, 0.6576, 0.961], ["O", 0.5472, 0.5917, 0.8121], ["N", 0.7446, 0.6207, 0.669], ["Mg", 0.9094, 0.6415, 0.7584], ["O", 0.427, 0.2513, 0.8366], ["Mg", 0.3272, 0.6069, 0.8963], ["O", 0.8212, 0.8793, 0.7009], ["O", 0.1688, 0.625, 0.9085], ["Mg", 0.6894, 0.67, 0.6322], ["Mg", 0.3026, 0.1596, 0.6803], ["O", 0.9902, 0.9916, 0.7522], ["Mg", 0.967, 0.303, 0.9438], ["O", 0.6799, 0.8324, 0.6151], ["O", 0.9959, 0.5112, 0.6193], ["O", 0.3569, 0.6819, 0.6158], ["Mg", 0.9784, 0.9786, 0.8936], ["Mg", 0.1272, 0.778, 0.8985], ["Mg", 0.1545, 0.6962, 0.7343], ["Sr", 0.9967, 0.3473, 0.6561], ["O", 0.9748, 0.6859, 0.7204], ["O", 0.5652, 0.2153, 0.7292], ["O", 0.2817, 0.4133, 0.9099], ["O", 0.6136, 0.7735, 0.7553], ["O", 0.2562, 0.3724, 0.816], ["Mg", 0.8376, 0.0073, 0.9488], ["Mg", 0.7902, 0.6421, 0.8847], ["O", 0.139, 0.3106, 0.9624], ["Mg", 0.74, 0.2105, 0.74], ["O", 0.3264, 0.65, 0.9627], ["O", 0.86, 0.6829, 0.6163], ["Sr", 0.1565, 0.2911, 0.7682], ["O", 0.2285, 0.5757, 0.6635], ["Mg", 0.2033, 0.1783, 0.8299], ["O", 0.5082, 0.5181, 0.6166], ["Mg", 0.4966, 0.8239, 0.9493], ["Mg", 0.4423, 0.3921, 0.8094], ["O", 0.314, 0.1643, 0.9604], ["O", 0.0995, 0.125, 0.865], ["O", 0.6415, 0.0399, 0.8685], ["Sr", 0.0005, 0.7116, 0.8226], ["O", 0.7978, 0.3611, 0.6659], ["O", 0.7822, 0.1048, 0.6509], ["Mg", 0.3096, 0.7523, 0.8461], ["O", 0.6643, 0.3416, 0.9601], ["Mg", 0.3808, 0.7081, 0.6875], ["O", 0.1698, 0.8206, 0.9622], ["O", 0.3351, 0.0585, 0.7641], ["O", 0.4353, 0.6802, 0.8609], ["Mg", 0.6152, 0.8996, 0.841], ["O", 0.7604, 0.5494, 0.8477], ["O", 0.6734, 0.261, 0.8112], ["O", 0.5664, 0.8184, 0.6698], ["Mg", 0.8139, 0.1926, 0.8841], ["Mg", 0.067, 0.0324, 0.7142], ["Mg", 0.3223, 0.0054, 0.9435], ["Mg", 0.3101, 0.4726, 0.9491], ["N", 0.124, 0.951, 0.6797], ["O", 0.1862, 0.8378, 0.6193], ["Mg", 0.0735, 0.394, 0.8291], ["Mg", 0.1354, 0.1385, 0.9434], ["Mg", 0.4841, 0.347, 0.635], ["Mg", 0.7917, 0.939, 0.737], ["Mg", 0.6499, 0.1731, 0.9424], ["O", 0.6257, 0.0656, 0.7694], ["O", 0.5133, 0.3955, 0.7714], ["O", 0.4767, 0.1112, 0.9134], ["N", 0.672, 0.8311, 0.9597], ["Mg", 0.3288, 0.4995, 0.6368], ["N", 0.3526, 0.8267, 0.7178], ["Mg", 0.0327, 0.864, 0.6371], ["O", 0.8073, 0.1557, 0.9632], ["O", 0.9903, 0.9863, 0.9647], ["Mg", 0.1413, 0.9482, 0.7738]]}, "definitions": "The barrier for holes is the channel's valence edge less the insulator's, and that for electrons is the insulator's conduction edge less the channel's. By our own rule, the glass's valence edge passes over one filled level for every 20 anions, which in oxides usually puts it 0.2 to 0.7 eV under the highest, and with nitrogen can put it further. Its conduction edge passes over up to as many empty levels that are spread over fewer than ten atoms.", "run_times": ["r²SCAN and HSE06 on the channel's crystal (4 atoms): 11 s on 16 vCPUs (Intel Xeon).", "melt, quench and vibrations of the glass with PET-MAD, 6 runs (132 atoms): 2,327 to 2,638 s each on 4 vCPUs (AMD EPYC).", "r²SCAN relaxation of the glass in the DFT code, 6 runs (132 atoms): 202 to 962 s each on 16 vCPUs (AMD EPYC, Intel Xeon).", "levels of the glass in the DFT code, once with HSE06 and twice with dielectric-dependent PBE0, 6 runs (132 atoms): 312 to 598 s each on 16 vCPUs (AMD EPYC, Intel Xeon).", "melt and quench of the insulator on the channel with PET-MAD, 10 runs (310 atoms): 748 to 3,201 s each on 16 vCPUs (AMD EPYC, Intel Xeon).", "r²SCAN relaxation of the stack in the DFT code, 10 runs (400 atoms): 369 to 1,045 s each on 16 vCPUs (AMD EPYC)."]}